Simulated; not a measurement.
{"series": "Er on C's site in different crystals", "what_changes": "the host, in order of its band gap", "about": "These values are gathered from the members' own records, and the series may have further members that aren't given here. A pair of members is compared in the methods that have both. The methods disagree on it if two put it in opposite orders, each by more than any stated margin, and it's otherwise too close to tell if one is within that margin. Signs are counted likewise. A percentage is null where the mean size is within the margin. Agreement between methods doesn't show that they're right.", "quantities": [{"quantity": "the donor level, at which it stops being positive, in eV below the conduction-band bottom", "methods_and_checks": ["Each member is one guest atom in a supercell at one k-point, corrected for the cell's size, and usually by a larger cell in r²SCAN, which in narrow gaps has four. With VASP its structures were searched for in PBEsol and relaxed in r²SCAN, with rVV10 where that is named. The hybrids HSE06 and DD-RSH-CAM, in our DFT code, start mainly from those and from each other's, and r²SCAN's levels are set against HSE06's band edges, so the three aren't independent. Spin–orbit coupling is left out. Where an element has several sites, members may be on different ones. A value that isn't settled is left out, and the members' own records have further doubts. On 104 measured levels r²SCAN was 14% of the gap off on average, which passed our mark. It missed on 3d metals on a site and in Ge. On 105 measured levels HSE06 was 13% of the gap off on average, which passed our mark. It missed on 3d metals on a site, on interstitials and in Ge. On 98 measured levels DD-RSH-CAM was 16% of the gap off on average, which passed our mark. It missed on 3d metals on a site, on interstitials, in Ge, on single acceptors, on interstitial hydrogen and on 3d metals. The tests of the method as it's run here weren't blind: the calculation, and our rules for which values count, were refined after results on those cases had been seen, though nothing was fitted to them. In earlier blind tests against measurement, all three passed our mark on hydrogen and missed it on single donors, and r²SCAN passed it on 3d metals and missed it on single acceptors. A level in the gap is never negative, so the tally of signs says nothing here."], "members": [{"member": "SiC (F-43m)", "note": "A spread carrier makes it less sure in HSE06. It isn't settled in DD-RSH-CAM. Its 4f electrons are held in the core.", "r²SCAN": 0.34, "HSE06": 0.41}, {"member": "SiC (P6_3mc)", "note": "It is (+1/−1) in each method. Its 4f electrons are held in the core.", "r²SCAN": 0.53, "HSE06": 0.59, "DD-RSH-CAM": 0.67}, {"member": "C (Fd-3m)", "note": "Its 4f electrons are held in the core.", "r²SCAN": 4.12, "HSE06": 4.29, "DD-RSH-CAM": 4.35}, {"member": "Si2CN4 (Aea2)", "note": "Its 4f electrons are held in the core. In DD-RSH-CAM a state came from a start with a further trapped hole, which r²SCAN wasn't given.", "r²SCAN": 4.05, "HSE06": 3.91, "DD-RSH-CAM": 4.43}], "agreement": {"margin": 0.05, "all methods": {"on_each_member's_sign": {"agree": 4, "disagree": 0}, "on_each_pair's_order": {"agree": 5, "disagree": 1}}, "HSE06 against r²SCAN": {"on_each_member's_sign": {"agree": 4, "disagree": 0}, "on_each_pair's_order": {"agree": 6, "disagree": 0}, "mean_difference": 0.04, "mean_absolute_difference_as_percent_of_the_mean_size": 4.9, "mean_absolute_difference_in_changes_between_members_as_percent_of_their_mean_size": 6.3}, "DD-RSH-CAM against r²SCAN": {"on_each_member's_sign": {"agree": 3, "disagree": 0}, "on_each_pair's_order": {"agree": 2, "disagree": 1}, "mean_difference": 0.25, "mean_absolute_difference_as_percent_of_the_mean_size": 8.6, "mean_absolute_difference_in_changes_between_members_as_percent_of_their_mean_size": 6.7}}}, {"quantity": "the acceptor level, at which it turns negative, in eV above the valence-band top", "methods_and_checks": ["Each member is one guest atom in a supercell at one k-point, corrected for the cell's size, and usually by a larger cell in r²SCAN, which in narrow gaps has four. With VASP its structures were searched for in PBEsol and relaxed in r²SCAN, with rVV10 where that is named. The hybrids HSE06 and DD-RSH-CAM, in our DFT code, start mainly from those and from each other's, and r²SCAN's levels are set against HSE06's band edges, so the three aren't independent. Spin–orbit coupling is left out. Where an element has several sites, members may be on different ones. A value that isn't settled is left out, and the members' own records have further doubts. On 104 measured levels r²SCAN was 14% of the gap off on average, which passed our mark. It missed on 3d metals on a site and in Ge. On 105 measured levels HSE06 was 13% of the gap off on average, which passed our mark. It missed on 3d metals on a site, on interstitials and in Ge. On 98 measured levels DD-RSH-CAM was 16% of the gap off on average, which passed our mark. It missed on 3d metals on a site, on interstitials, in Ge, on single acceptors, on interstitial hydrogen and on 3d metals. The tests of the method as it's run here weren't blind: the calculation, and our rules for which values count, were refined after results on those cases had been seen, though nothing was fitted to them. In earlier blind tests against measurement, all three passed our mark on hydrogen and missed it on single donors, and r²SCAN passed it on 3d metals and missed it on single acceptors. A level in the gap is never negative, so the tally of signs says nothing here."], "members": [{"member": "SiC (F-43m)", "note": "None was found in r²SCAN and HSE06. It isn't settled in DD-RSH-CAM. Its 4f electrons are held in the core."}, {"member": "SiC (P6_3mc)", "note": "It is (+1/−1) in each method. Its 4f electrons are held in the core.", "r²SCAN": 2.61, "HSE06": 2.55, "DD-RSH-CAM": 2.67}, {"member": "C (Fd-3m)", "note": "Its 4f electrons are held in the core.", "r²SCAN": 2.48, "HSE06": 2.28, "DD-RSH-CAM": 2.49}, {"member": "Si2CN4 (Aea2)", "note": "Its 4f electrons are held in the core. In DD-RSH-CAM a state came from a start with a further trapped hole, which r²SCAN wasn't given.", "r²SCAN": 2.83, "HSE06": 2.54, "DD-RSH-CAM": 3.74}], "agreement": {"margin": 0.05, "all methods": {"on_each_member's_sign": {"agree": 3, "disagree": 0}, "on_each_pair's_order": {"agree": 2, "disagree": 0, "too_close_to_tell": 1}}, "HSE06 against r²SCAN": {"on_each_member's_sign": {"agree": 3, "disagree": 0}, "on_each_pair's_order": {"agree": 2, "disagree": 0, "too_close_to_tell": 1}, "mean_difference": -0.183, "mean_absolute_difference_as_percent_of_the_mean_size": 6.9, "mean_absolute_difference_in_changes_between_members_as_percent_of_their_mean_size": 65.7}, "DD-RSH-CAM against r²SCAN": {"on_each_member's_sign": {"agree": 3, "disagree": 0}, "on_each_pair's_order": {"agree": 3, "disagree": 0}, "mean_difference": 0.327, "mean_absolute_difference_as_percent_of_the_mean_size": 12.4, "mean_absolute_difference_in_changes_between_members_as_percent_of_their_mean_size": 257.1}}}, {"quantity": "formation energy from the elements at 0 K, with the Fermi level in mid-gap, in eV", "methods_and_checks": ["The guest comes from its element at 0 K, and any atom that it replaces returns to its own, so no compound limits their chemical potentials. The Fermi level is in the middle of HSE06's gap, and each method has its own lowest charge there. The elements have r²SCAN's structures and magnetic orders in each method, but for weak moments and moves worth under 0.05 eV, and any change that r²SCAN found in a larger supercell is added in each. Unless it's noted otherwise, the r²SCAN and rev-vdW-DF2 values are VASP's, shifted by our DFT code's difference from it on single points in r²SCAN. The HSE06 value comes from the same code and supercells as its levels, with no dispersion forces. The rev-vdW-DF2 value comes from single points in VASP on r²SCAN's structures and spins, at each charge within 0.5 eV of the lowest in r²SCAN. HSE06's and rev-vdW-DF2's formation energies haven't been checked against measurements."], "members": [{"member": "SiC (F-43m)", "note": "The 4f electrons of Er are held in the core, in the metal too, which may move all these values alike by some tenths of an eV. Its 4f electrons are held in the core.", "r²SCAN": 8.79, "HSE06": 9.04, "rev-vdW-DF2": 8.57}, {"member": "SiC (P6_3mc)", "note": "The 4f electrons of Er are held in the core, in the metal too, which may move all these values alike by some tenths of an eV. Its 4f electrons are held in the core.", "r²SCAN": 9.12, "HSE06": 9.31, "rev-vdW-DF2": 9.05}, {"member": "C (Fd-3m)", "note": "The 4f electrons of Er are held in the core, in the metal too, which may move all these values alike by some tenths of an eV. Its 4f electrons are held in the core.", "r²SCAN": 15.8, "HSE06": 16.08, "rev-vdW-DF2": 15.59}, {"member": "Si2CN4 (Aea2)", "note": "The 4f electrons of Er are held in the core, in the metal too, which may move all these values alike by some tenths of an eV. Its 4f electrons are held in the core. In DD-RSH-CAM a state came from a start with a further trapped hole, which r²SCAN wasn't given.", "r²SCAN": 0.58, "rev-vdW-DF2": 0.43}], "agreement": {"margin": 0.1, "all methods": {"on_each_member's_sign": {"agree": 4, "disagree": 0}, "on_each_pair's_order": {"agree": 6, "disagree": 0}}, "rev-vdW-DF2 against r²SCAN": {"on_each_member's_sign": {"agree": 4, "disagree": 0}, "on_each_pair's_order": {"agree": 6, "disagree": 0}, "mean_difference": -0.162, "mean_absolute_difference_as_percent_of_the_mean_size": 1.9, "mean_absolute_difference_in_changes_between_members_as_percent_of_their_mean_size": 1.1}, "HSE06 against r²SCAN": {"on_each_member's_sign": {"agree": 3, "disagree": 0}, "on_each_pair's_order": {"agree": 3, "disagree": 0}, "mean_difference": 0.24, "mean_absolute_difference_as_percent_of_the_mean_size": 2.1, "mean_absolute_difference_in_changes_between_members_as_percent_of_their_mean_size": 1.3}}}]}